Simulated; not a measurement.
{"what": "Modifying a surface, as before an etch: H replaced by F, on Ge(100)-(2×1), with one H on each dimer atom", "coverage": "1 exchange in the cell, which is 0.8 per nm², or 1/8 for each (1×1) cell of the unreconstructed face", "series": "The coverage changes, through 1, 2, 4, 6 and 8 in the cell.", "method": "Plane-wave PAW DFT in our DFT code, with a smooth cutoff centred on 570 eV, a Γ-centred 3×3 mesh, a dipole correction, and Gaussian smearing of 0.02 eV, extrapolated to zero. Slabs and gases were relaxed in r²SCAN+rVV10. RPBE, rev-vdW-DF2 and HSE06 are single points on the r²SCAN+rVV10 structures and lattice, and of those only rev-vdW-DF2 has dispersion. The cell keeps the untreated lattice, so a modified layer can be strained. Energies have no zero-point, thermal or spin–orbit terms, and none is a barrier. Each slab's energy had a search for lower electronic states, spin-polarised ones included (a lighter one in HSE06). Each gas is the lowest of a few shapes, in each functional's own lowest spin, which needn't be the measured ground state.", "starting_surface": "Ge₅₆H₂₄, over 128.0 Å². The slab was cut from the bulk crystal, with 7 atomic layers and an H-capped back. The lowest 2 layers and their H are held.", "search": "Basin hopping with short anneals, on the learned potentials PET-MAD-XS and PET-MAD-S (1.6), which have no spin, tried 5,985 structures, with the added atoms on the surface, in its bonds and beneath it. The lowest structures on like materials and with other added elements were also tried here, first on a learned potential. The surface's own atoms could move, but none was added or lost beyond the exchange, which fixes only the net composition. A structure didn't count if a molecule had come off (but for a hydride that hydrogen bonds hold), if two like added atoms had bonded, if one lay among the held atoms, or if it stood over 6 Å above the starting top. DFT calculated 2 of them and relaxed 2, with PET-MAD-S choosing the optimiser's steps. The lowest in this cell needn't be the real surface's form, nor one that it can reach.", "known_errors": "This kind's check against measurements passed for structures, and missed for energies and levels. In r²SCAN+rVV10, 25 bond lengths of adatoms on metals, Si and Ge were off by a mean 1.3% (0.03 Å), and the commonest site was right in all 30 layers, though for I on Ni(100) the lowest structure was a rebuilt one, and not the measured overlayer. It overbound H, O, Cl and I on metals by a mean 12% of the bond to the free atom (0.41 eV in 14 cases, against a mark of 8%), and by 28% in the four with a halogen. On those 14, rev-vdW-DF2 erred by 12% and RPBE by 5%. They take the lowest calculated coverage, which can be below the measured one. In r²SCAN+rVV10, eight changes of a work function, ionisation energy or electron affinity were off by a mean 38% (0.51 eV, against a mark of 25%), and 11 of 12 measured signs were right. The largest error was 87% (2.6 eV), for O on diamond, where the search found a rebuilt layer that the real surface needn't have. No binding energy was checked on a semiconductor. Against nine measured enthalpies of reactions among main-group gases, the bare electronic energies were off by a mean 2% (0.16 eV) in r²SCAN+rVV10, 8% in RPBE, 5% in rev-vdW-DF2 and 2% in HSE06. Against four of tungsten's fluorides, which also lack spin–orbit coupling, r²SCAN+rVV10 overbound by a mean 7% (0.9 eV). Removal energies haven't been checked against measurements, and aren't etch rates. They can jump by several eV between coverages, with how well the hole heals. Of about 1,600 whose remaining atoms another calculation also reached, a fifth were over 10% lower with the rest in its lowest known form. RPBE's removal energies can be far below the others'. In one test each on Si, TiN and HfO₂, relaxing the slabs in RPBE at its own volume raised them by 1, 5 and 19% (up to 0.65 eV), which closed under a fifth of that difference. A second search, twice as hard and from another seed, ended over 0.05 eV a cell above or below the first in 3 of 78 plain overlayers, and in 33 of 76 rebuilt layers. Those 33 differed by a median 3% of the mean reaction energy (0.04 eV), and four by over 10%. On the same structures and one k-point, VASP differed from our DFT code by a mean 0.7% in both 173 reaction energies (0.01 eV) and 100 removal energies (0.03 eV).", "lowest_structure_in_r²SCAN+rVV10": "The added atoms lie on the surface, and break none of its back bonds.", "reaction_energies_eV (negative is downhill)": [{"reaction": "H(surface) + HF(g) → F(surface) + H₂(g)", "mean_from_the_starting_surface": {"r²SCAN+rVV10": -0.39, "RPBE": -0.27, "rev-vdW-DF2": -0.38, "HSE06": -0.2}, "methods_on_its_sign": "they agree"}, {"reaction": "H(surface) + 1/2 F₂(g) → F(surface) + 1/2 H₂(g)", "mean_from_the_starting_surface": {"r²SCAN+rVV10": -3.21, "RPBE": -2.97, "rev-vdW-DF2": -3.09, "HSE06": -3.11}, "methods_on_its_sign": "they agree"}], "taking_off_an_atom": {"about": "The energy to take one atom of the surface into the gas, alone or with ligands from within 5 Å. PET-MAD-S ranked up to 12 unlike atoms that have enough within that reach, mostly with only their own and the nearest others, and DFT relaxed what the easiest of those left behind. That had no further search, so each value is an upper bound on its reaction's energy in this cell. A lone atom was taken from a modified site. Bonds and moves are net changes, since a like atom can drop into the hole. Only these products were tried.", "from_this_surface": [{"leaves_as": "GeF(g)", "its_unpaired_electrons_in_r²SCAN+rVV10": 1, "energy_eV": {"r²SCAN+rVV10": 5.04, "RPBE": 3.73, "rev-vdW-DF2": 4.28, "HSE06": 4.86}, "methods_on_the_sign": "they agree", "bonds_cut": {"Ge–Ge": 3}, "its_ligands": "It had 1 of its 1 ligand already.", "atoms_tried": 4, "largest_move_of_the_rest_Å": 1.49, "with_the_rest_in_its_lowest_known_form": {"about": "Another calculation reached a lower structure of the remaining atoms, by taking GeI off the surface with H replaced by I (1 in the cell). Getting there from this one may take several hops, which weren't calculated.", "energy_eV": {"r²SCAN+rVV10": 4.84, "RPBE": 3.49, "rev-vdW-DF2": 4.04, "HSE06": 4.65}}}], "from_the_starting_surface": [{"leaves_as": "GeH(g)", "its_unpaired_electrons_in_r²SCAN+rVV10": 1, "energy_eV": {"r²SCAN+rVV10": 5.78, "RPBE": 4.53, "rev-vdW-DF2": 5.07, "HSE06": 5.62}, "methods_on_the_sign": "they agree", "bonds_cut": {"Ge–Ge": 3}, "its_ligands": "It had 1 of its 1 ligand already.", "atoms_tried": 3, "largest_move_of_the_rest_Å": 1.47, "with_the_rest_in_its_lowest_known_form": {"about": "Another calculation reached a lower structure of the remaining atoms, by taking GeI off the surface with H replaced by I (1 in the cell). Getting there from this one may take several hops, which weren't calculated.", "energy_eV": {"r²SCAN+rVV10": 5.58, "RPBE": 4.3, "rev-vdW-DF2": 4.84, "HSE06": 5.41}}}]}, "the_modified_layer": {"about": "All in r²SCAN+rVV10, as means over each group. For the surface's own atoms, two numbers are the values before and after the modification. Bonds are judged by distance. A back bond joins two of the starting surface's atoms, other than H and terminal groups, and counts as broken once it's 25% longer or another atom has gone into it. ICOHP (more negative for a stronger covalent bond, and not a bond energy) and the bond order ICOBI come from our DFT code's own, still provisional projection, and compare only between bonds of the same elements. Bader's charges are left out where their basins are in doubt. Löwdin's depend on the projection, and show only trends.", "added_atoms": [{"atoms": "1 F, bonded to 1 Ge", "height_over_those_Å": 1.65, "Bader_charge_e": -0.72, "Löwdin_charge_e": -0.49, "F–Ge": {"length_Å": 1.76, "ICOHP_eV": -6.66, "ICOBI": 0.65}}], "lowest_and_highest_added_atom_over_the_starting_top_Å": [0.12, 0.12], "mean_distance_to_the_nearest_like_added_atom_Å": {"F": 11.31}, "the_surface's_atoms": [{"atoms": "1 Ge, bonded to 1 F of the added atoms", "rise_Å": -0.08, "Bader_charge_e": [0.31, 0.66], "change_of_Löwdin_charge_e": 0.49, "back_bonds_an_atom": {"before": 3.0, "kept": 3.0}, "kept_back_bonds": {"to": "Ge", "length_Å": [2.464, 2.468], "ICOHP_eV": [-5.07, -5.13], "ICOBI": [0.9, 0.858]}}], "broken_back_bonds_in_the_cell": 0}, "levels_eV": {"about": "The edges are the highest filled and lowest empty levels on the mesh, from the vacuum over the top face. The whole slab's are often states of its untreated back, so the upper half's take only levels with a third or more of their weight above about the starting slab's middle, and can jump by 1 eV or more as a level crosses that share. They are a thin slab's, which may be surface states, and aren't the bulk's ionisation energy or electron affinity.", "edges": {"r²SCAN+rVV10": {"before": {"whole_slab": [-4.92, -3.54], "upper_half": [-4.92, -3.54]}, "after": {"whole_slab": [-5.21, -3.82], "upper_half": [-5.21, -3.82]}}, "HSE06": {"before": {"whole_slab": [-5.09, -3.35], "upper_half": [-5.09, -3.35]}, "after": {"whole_slab": [-5.4, -3.64], "upper_half": [-5.4, -3.64]}}}, "rise_of_the_vacuum_level_over_the_held_atoms'_potential": {"r²SCAN+rVV10": 0.3, "RPBE": 0.28, "rev-vdW-DF2": 0.28, "HSE06": 0.31}}, "other_structures": {"others_that_r²SCAN+rVV10_relaxed_to_within_0.01_to_0.2_eV_a_cell": 0, "some_with_other_sites_or_bonds (which needn't be the next lowest)": [{"r²SCAN+rVV10_energy_above_this_one_eV_a_cell": 0.4, "added_atoms": "1 F bonded to 1 Ge. Broken bonds of the surface's own: 2. New ones: 2."}]}, "structure": {"about": "Relaxed in r²SCAN+rVV10, in Cartesian Å, and without its 54 deepest atoms.", "cell": [[11.313, 0.0, 0.0], [0.0, 11.313, 0.0], [0.0, 0.0, 30.0]], "added": ["F 2.95 2.71 12.83"], "others": ["H 5.50 0.16 12.71", "H 0.14 11.15 12.70", "H 5.82 5.51 12.70", "H 2.68 8.63 12.70", "H 8.34 2.98 12.70", "H 11.16 5.81 12.70", "H 8.64 8.33 12.69", "Ge 0.53 10.77 11.27", "Ge 6.20 5.13 11.26", "Ge 2.30 9.01 11.26", "Ge 7.96 3.36 11.26", "Ge 5.16 0.50 11.26", "Ge 10.79 6.19 11.26", "Ge 9.02 7.95 11.25", "Ge 3.38 2.27 11.18", "Ge 4.16 9.97 10.00", "Ge 7.00 1.50 10.00", "Ge 1.33 7.16 10.00", "Ge 9.82 4.33 9.99", "Ge 9.99 9.81 9.99", "Ge 7.16 6.99 9.99", "Ge 1.47 1.32 9.99", "Ge 4.34 4.19 9.99", "Ge 5.66 8.48 8.71", "Ge 8.49 11.31 8.71"]}, "beyond_DFT": {"method": "The RPA is exact exchange and the random-phase approximation's correlation on PBEsol's orbitals, in our DFT code, as single points without spin on the r²SCAN+rVV10 structures, and rSE adds renormalised single excitations. The slabs have one shifted k-point, or 2×2 where that needed a large correction, and 10 Å or more of vacuum, and the response a cutoff of 200 eV, with our DFT code's own corrections for the mesh and that cutoff. A 2×2 mesh moved three such energies by at most 2%, and six with large corrections by 1 to 22% (about 0.02 eV at most). 400 eV moved three on Si(100) by about 1%. These values haven't been checked against measurements.", "k_mesh": "1×1", "reaction": "H(surface) + HF(g) → F(surface) + H₂(g)", "mean_from_the_starting_surface_eV": {"RPA": -0.35, "RPA+rSE": -0.59}}, "run_times": ["r²SCAN+rVV10 relaxation of the starting surface in our DFT code, with other functionals' single points (80 atoms): 1,788 s on 16 vCPUs (Intel Xeon).", "r²SCAN+rVV10 relaxations of a gas in our DFT code, with other functionals' single points, 5 runs (2 atoms): 29 to 1,851 s each on 8 vCPUs (AMD EPYC).", "relaxations with the treatment undone, on the learned potential PET-MAD-S (1.6): 65 s on 16 vCPUs (Intel Xeon).", "r²SCAN+rVV10 relaxations of the surfaces that products leave behind, in our DFT code, with other functionals' single points, 2 runs (78 atoms): 5,309 to 8,204 s each on 16 vCPUs (AMD EPYC, Intel Xeon).", "HSE06 single points in our DFT code, from r²SCAN+rVV10's states, 2 runs (80 atoms): 100 to 105 s each on one H100.", "a look for atoms to remove, on the learned potential PET-MAD-S (1.6), 2 runs: 23 to 40 s each on 16 vCPUs (Intel Xeon).", "basin hopping on the learned potentials PET-MAD-XS and PET-MAD-S (1.6), 2 runs (80 atoms): 683 to 704 s each on 16 vCPUs (AMD EPYC, Intel Xeon).", "r²SCAN+rVV10 relaxations of a coverage's candidates in our DFT code, with other functionals' single points (80 atoms): 1,219 s on 16 vCPUs (AMD EPYC).", "relaxations with a learned potential, and not DFT, 3 runs (80 atoms): 1 s each on one shared H100.", "the RPA on PBEsol's orbitals, in our DFT code, 3 runs (2 to 80 atoms): 11 to 54 s each on one H100.", "the RPA on PBEsol's orbitals, in our DFT code (2 atoms): 10 s on one H200."]}